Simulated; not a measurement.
{"formula": "K4NaCd3F12", "space_group": "Im-3m", "property": "relaxed structure and formation energy", "method": {"name": "r²SCAN", "program": "dft", "known_error": "On oxides and halides in our tests, it missed measured formation enthalpies by 0.07 eV per atom and volumes by 1% on average. Its competing phases and elements may have used any of our builds. Put on one zero, their energies agreed within 0.13 meV per atom in nine of ten, but about one magnetic run in fifty ended in another state."}, "notes": ["A learned potential took the relaxation's first steps, and DFT finished it. No distortion of lower symmetry was looked for, except any that an order of spins or orbitals brings, so the crystal may be unstable against one.", "The hull is built from a list of measured and predicted phases of these elements, in the same method. Most of those were relaxed by a learned potential and then loosely by DFT, which in a few left the potential's cell as it was.", "The states at the Fermi level are averaged over about 0.1 eV.", "A label such as F1 counts that element's sites, in the structure's order.", "The formation energy is relative to bcc K, bcc Na, hcp Cd and F₂ molecules.", "Our list of phases has no other structure of this formula, so none was compared.", "Without a U, r²SCAN can turn an insulating oxide or halide with moments into a metal.", "r²SCAN can give a metal moments that are too large, or that the real one lacks, and can choose the wrong order."], "caution": "Some of these results are doubtful; see the notes after them.", "values": {"formation_energy_eV_per_atom": -2.613, "energy_above_hull_meV_per_atom": 20, "cohesive_energy_eV_per_atom": 3.52, "band_gap_eV": 0.0, "states_at_fermi_level_per_eV_per_atom": 0.3, "unenhanced_sommerfeld_coefficient_mJ_per_K2_per_mol_of_atoms": 0.71, "density_g_per_cm3": 3.77, "volume_Å3_per_atom": 16.38, "magnetic_order": "ferromagnetic", "kind_of_order_is_decided_in_this_method": true, "net_moment_μB_per_formula_unit": 1.0, "dimensions_of_bonding": 3, "is_polar": false, "nearest_neighbours_Å": {"Cd–F": 2.12, "Na–F": 2.22, "K–F": 3.07}, "neighbours": {"K": "12 F at 3.07 Å [KF₁₂ cuboctahedron]", "Na": "6 F at 2.22 Å [NaF₆ octahedron]", "Cd": "6 F (2 at 2.12 and 4 at 2.17 Å) [CdF₆ octahedron]", "F1": "2 Cd at 2.17 Å (180° apart) and 4 K at 3.07 Å", "F2": "1 Cd at 2.12 Å, 1 Na at 2.22 Å and 4 K at 3.07 Å"}, "shortest_distances_of_other_pairs_Å": {"K–Na": 3.76, "K–Cd": 3.76}, "lowest_mixture_of_other_formulas": [{"formula": "KCdF3", "space_group": "Pnma", "share_of_atoms": 0.75, "formation_energy_eV_per_atom": -2.707, "structure_is_from": "the Materials Project"}, {"formula": "KF2", "space_group": "I4/mmm", "share_of_atoms": 0.15, "formation_energy_eV_per_atom": -2.048, "structure_is_from": "our own calculations"}, {"formula": "NaF", "space_group": "Fm-3m", "share_of_atoms": 0.1, "formation_energy_eV_per_atom": -2.951, "structure_is_from": "the Materials Project"}], "energy_above_that_mixture_meV_per_atom": 20}, "structure": {"cell": {"a": 8.685}, "sites": [["K", "8c", 0.25, 0.25, 0.25], ["Na", "2a", 0, 0, 0], ["Cd", "6b", 0, 0.5, 0.5], ["F", "12d", 0.25, 0, 0.5], ["F", "12e", 0.2561, 0, 0]], "relaxed_in": "r²SCAN", "before_relaxation": {"source": "a calculated one from the Alexandria database", "space_group": "Im-3m", "cell": {"a": 8.866}, "sites": [["K", "8c", 0.25, 0.25, 0.25], ["Na", "2a", 0, 0, 0], ["Cd", "6b", 0, 0.5, 0.5], ["F", "12d", 0.25, 0, 0.5], ["F", "12e", 0.2567, 0, 0]]}}, "notes_on_the_results": {"notes": ["Through its 6 F, Na shares corners with 6 Cd. Through its 6 F, Cd shares corners with 2 Na and 4 Cd (Cd–F–Cd 180°). That count leaves out K.", "Its Fermi level lies about 0.1 eV below a gap of about 4.7 eV, with 1 hole between them for every 20 atoms. A functional without exact exchange, or a high symmetry, can spread out a carrier that the real crystal traps."]}, "run_times": {"relaxation_and_ground_state": ["The learned potential PET-MAD, first guess at the structure, which DFT may not use (20 atoms): 15 s on 4 vCPUs (AMD EPYC).", "r²SCAN single point, 6 runs (20 atoms): from 9 s (5×5×5 k-mesh, light settings) to 30 s (7×7×7 k-mesh) on 4 vCPUs (Intel Xeon), summing to 1.8 min.", "r²SCAN single point, 4 runs (spin-polarised): from 11 s (20 atoms, 5×5×5 k-mesh, light settings) to 25 s (20 atoms, 7×7×7 k-mesh) on 16 vCPUs (Intel Xeon), summing to 72 s.", "r²SCAN relaxation (20 atoms, 5×5×5 k-mesh, spin-polarised, 5 steps): 8 s on 16 vCPUs (AMD EPYC).", "r²SCAN single point with band energies, 2 runs (20 atoms, 7×7×7 k-mesh, spin-polarised): 20 s (bands at 47 k-points) and 23 s (bands at 11 k-points) on 16 vCPUs (Intel Xeon).", "Together these used 41 vCPU-minutes."]}}